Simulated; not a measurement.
{"formula": "LaPd2Au", "space_group": "P4/mmm", "property": "Mössbauer parameters", "of": {"nucleus": "197Au"}, "method": {"name": "r²SCAN", "program": "dft", "known_error": "Those of linear gold(I) were 11 to 38% too small, and those of square-planar gold(III) up to 1.9 mm/s off, most of all where the measured one is near zero."}, "notes": ["Spin–orbit coupling is left out, which can move the gradients at and beside Au. In our tests it moved some heavy elements' by next to nothing, and Bi's in Bi₂Se₃ by over half.", "The line was fitted to shifts from −1.47 to +2.45 mm/s, so one outside that range may be further off."], "values": {"sites": {"Au": {"isomer_shift_mm_per_s": null, "quadrupole_splitting_mm_per_s": -2.04, "Vzz_1e21_V_per_m2": -19.3, "asymmetry": 0, "Vzz_axis": "along c"}}}, "structure": {"cell": {"a": 4.349, "c": 4.133}, "sites": [["La", "1a", 0, 0, 0], ["Pd", "2e", 0, 0.5, 0.5], ["Au", "1c", 0.5, 0.5, 0]], "relaxed_in": "r²SCAN", "starting_structure": "a calculated one from the Alexandria database"}, "ground_state": {"method": "r²SCAN", "program": "dft", "energy_above_hull_meV_per_atom": 76, "magnetic_order": "none"}, "notes_on_the_results": {"notes": ["The parameters are for atoms at rest. Velocities are for the γ ray of 77.3 keV. The splitting has the sign of eQVzz, for the ground level's tabulated quadrupole moment Q of +547 mb (Stone, IAEA, INDC(NDS)-0833, 2021).", "At Au the isomer shift comes out as +4.64 mm/s.", "By Löwdin's projections in the DFT code, Au's d orbitals hold 9.60 electrons, and dxy + dx²−y² − (dxz + dyz)/2 − dz² is −0.04, with z along the axis of Vzz. These counts move charge from anions to cations, so they compare only between sites with like neighbours, and to about 0.03 electron. A positive imbalance makes Vzz more positive, but uneven p orbitals, which aren't counted, often outweigh it.", "The isomer shift is against a source in Pt, from the density at the nucleus by a straight line that is fitted to the measured shifts of 12 sites. It misses those by nearly a fifth of their range, so the shift isn't given as a value.", "The remaining notes are on the crystal's structure and ground state.", "Another structure of this formula, one from Alexandria in space group Pmma, lies 54 meV per atom below the crystal."]}, "run_times": {"this_property": ["r²SCAN single point with electric field gradients (4 atoms, 12,312 k-points): 2.9 min on 4 vCPUs (Intel Xeon).", "r²SCAN single point with electric field gradients on a coarser k-mesh as a check (4 atoms, 5,096 k-points): 50 s on 4 vCPUs (Intel Xeon).", "r²SCAN single point (4 atoms, 2,662 k-points): 12 s on 4 vCPUs (AMD EPYC).", "Together these used 16 vCPU-minutes."]}}